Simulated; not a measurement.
{"formula": "InP", "space_group": "F-43m", "property": "point defect", "of": {"defect": "interstitial Cl"}, "method": {"name": "HSE06 supercell at one k-point, with the atoms relaxed from where r²SCAN+rVV10 left them after a search in PBEsol, and corrected for its size, with r²SCAN+rVV10's changes of energy in a larger supercell of 128 atoms", "program": "VASP 6.6.1, with our DFT code for the band gap and the permittivities, our DFT code for the step to the valence-band top, and pydefect 0.10.1 for the correction", "known_error": "This sort of defect wasn't checked systematically, but donors' levels deeper than 0.1 eV were 0.3 eV from measured ones on average, and anion vacancies' 0.5 eV; those tests had no larger supercell and no relaxation in the hybrid. This method failed a later check on impurities of many sorts, though it would have passed without the cases in Ge. It missed 11 of 52 measured levels, and we allowed at most a fifth. With each missed one put at a band edge, it was off by 17% of the gap on average, and a guess of mid-gap by 24%. That leaves out 54 more, which it hadn't settled or hadn't been run for. Of the 33 in hosts other than Ge it missed 2, and was off by 9%, against that guess's 24%. Any check of this hybrid's levels against measurement, here or in the notes, used r²SCAN's step from the supercell's highest filled level to the valence-band top. None was repeated with the hybrid's own step, which is used here. That step is calculated in our DFT code, and is taken to be the same in VASP."}, "notes": ["Charges from +1 to −1 were calculated, in a supercell of 54 atoms whose images lie 12.5 Å apart. There, at one mean-value k-point, away from Γ, VASP relaxed twelve defect structures with PBEsol, and then, with r²SCAN+rVV10, the best at each charge that the defect held. A relaxation stops, often at its first step in the second functional, once it is predicted to gain under 4 meV more in the first or 8 meV in the second, and that gain is counted. One that runs out of steps may have up to 50 meV left. The size correction (after Kumagai and Oba) uses a static permittivity of 12.5.", "Only its likeliest places were calculated, so a lower one may have been missed. Only the nearest neighbours are listed, so longer bonds may be left out."], "caution": "The crystal's structure or ground state is in some doubt; see the notes after the results.", "values": {"host_band_gap_eV": 1.42, "stable_charges": [1, -1], "transition_levels": [{"charges": "+1/-1", "above_valence_band_eV": 1.14, "below_conduction_band_eV": 0.28}]}, "structure": {"cell": {"a": 5.886}, "sites": [["In", "4a", 0, 0, 0], ["P", "4c", 0.25, 0.25, 0.25]], "relaxed_in": "r²SCAN+rVV10", "starting_structure": "a measured one from the Crystallography Open Database"}, "ground_state": {"method": "r²SCAN+rVV10", "program": "our DFT code", "energy_above_hull_meV_per_atom": 0, "magnetic_order": "none"}, "notes_on_the_results": {"notes": ["VASP then relaxed the perfect cell and three of the defect's structures in HSE06, on the same lattice but without dispersion forces. The perfect cell's atoms hardly moved. The valence-band top is the perfect cell's highest level, moved by HSE06's own step from its k-point to the true top, and the gap of 1.4 eV is HSE06's by our DFT code. The step from the perfect cell's highest filled level to the valence-band top is 0.14 eV, by two HSE06 runs in our DFT code on r²SCAN+rVV10's structures: the perfect supercell at its one k-point, and the crystal's own cell on a k-mesh. Having only one k-point shifts that level, usually downwards through the exact exchange, and counting the step from it cancels that error.", "With r²SCAN+rVV10, VASP also relaxed the states that are stable or nearly so in a larger supercell, of 128 atoms whose images lie 16.6 Å apart, and corrected them likewise. That changed their energies by +0.12 eV at +1, +0.12 eV at 0 and −0.10 eV at −1. HSE06 wasn't run in that cell, and its energies at those charges are given the same changes. A still larger cell might move a level by up to as much again, either way.", "As the Fermi level rises through the gap, the defect's charge goes from +1 to −1. (+1/−1) lies 1.14 eV above the valence-band top and 0.28 eV below the conduction-band bottom. It takes more than one electron at once (negative U), and there the charge 0 lies 0.27 eV higher by a hydrogen-like estimate.", "Counting from the valence-band top, the study from r²SCAN+rVV10's energies, in the same gap, has (+1/−1) at 1.07 eV.", "At a charge of −1, it has 4 In at 2.60 Å and 6 P at 3.06 Å. At a charge of +1, it has 1 P at 2.17 Å and 1 In at 2.49 Å, and one In atom has moved 0.8 Å away from it.", "The defect's own relaxation in HSE06 gained 0.02 eV at +1, 0.03 eV at 0 and 0.00 eV at −1.", "The functionals r²SCAN+rVV10 and HSE06 agree that this defect can turn positive (a donor level) or negative (an acceptor level), and that it is stable at a charge of +1 and −1. A level counts here however deep it is, and needn't dope the crystal. The one level that can be compared is (+1/−1): r²SCAN+rVV10 and HSE06 put it 75% and 80% of the way up their gaps, and differ by 5% of the gap. These results aren't independent: the hybrid starts from r²SCAN+rVV10's structures and spins and tries no other charge, and r²SCAN+rVV10 takes HSE06's band edges. The defect wasn't calculated in DD-RSH-CAM.", "The remaining notes are on the crystal's structure and ground state.", "At its size, the gap in r²SCAN+rVV10 is typically 20 to 40% too narrow, by our tests, and can be under half the real one."]}, "run_times": {"this_property": ["Our DFT code, r²SCAN single point, 2 runs (2 atoms): 2 s (6×6×6 k-mesh) and 3 s (9×9×9 k-mesh) on 4 vCPUs (Intel Xeon).", "Our DFT code, r²SCAN single point with band energies, 3 runs (2 atoms): from 4 s (7×7×7 k-mesh, bands at 4 k-points) to 7 s (6×6×6 k-mesh, bands at 45 k-points) on 4 vCPUs, summing to 17 s.", "Our DFT code, HSE06 single point with band energies (2 atoms, 7×7×7 k-mesh, bands at 2 k-points): 11 s on 16 vCPUs (AMD EPYC).", "Our DFT code, r²SCAN DFPT Γ-point phonons, permittivity and Born charges with their ground state (2 atoms, 432 k-points, 2,000-point k-mesh for the density and further k-points of its own for the field's response): 14 s on 4 vCPUs (AMD EPYC).", "pydefect, finite-size charge corrections, 20 runs: 1 to 3 s each on 4 vCPUs, summing to 44 s.", "Our DFT code, HSE06 single point of the perfect supercell for the step to the valence-band top (54 atoms, 1 k-point): 25 s on 16 vCPUs (Intel Xeon).", "Our DFT code, HSE06 single point with band edges for the step to the valence-band top (2 atoms, 576 k-points): 11 s on 16 vCPUs (Intel Xeon).", "Its runs, timed or not, include those on the perfect crystal, and the semilocal search for the defect's structures."]}}